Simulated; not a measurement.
{"series": "Ions by the loss of Me from MMe2(CF3), in the gas", "what_changes": "the central atom, M", "about": "These values are gathered from the members' own records, and the series may have further members that aren't given here. A pair of members is compared in the methods that have both. The methods disagree on it if two put it in opposite orders, each by more than any stated margin, and it's otherwise too close to tell if one is within that margin. Signs are counted likewise. A percentage is null where the mean size is within the margin. Agreement between methods doesn't show that they're right.", "quantities": [{"quantity": "the threshold at 0 K of dissociative attachment, with the electron on what is lost, in eV", "methods_and_checks": ["A threshold is the least energy that an electron has to bring for the parts at rest, with no barrier or resonance calculated, and a negative one means that the step gives out energy. Single points in PySCF, in a triple-zeta basis with diffuse functions (quadruple zeta for CCSD(T)), on ωB97X-D3(BJ) structures, with a shared spin–orbit shift and, unless the value is vertical, zero-point energy. A member may never have been made. Each ion has the lowest form that any start reached. Other isomers weren't searched for, and may lie lower. Thresholds of attachment aren't checked against measurements."], "members": [{"member": "e⁻ + AlMe2(CF3) → AlMe(CF3) + CH3⁻", "ωB97M-V": 3.61, "PBE0-D3(BJ)": 3.49, "r²SCAN-D4": 3.42, "B2GP-PLYP-D3(BJ)": 3.54, "CCSD(T)": 3.53}, {"member": "e⁻ + GaMe2(CF3) → GaMe(CF3) + CH3⁻", "ωB97M-V": 3.22, "PBE0-D3(BJ)": 3.24, "r²SCAN-D4": 3.15, "B2GP-PLYP-D3(BJ)": 3.28, "CCSD(T)": 3.26}, {"member": "e⁻ + InMe2(CF3) → InMe(CF3) + CH3⁻", "ωB97M-V": 2.7, "PBE0-D3(BJ)": 2.68, "r²SCAN-D4": 2.55, "B2GP-PLYP-D3(BJ)": 2.69, "CCSD(T)": 2.68}, {"member": "e⁻ + SiMe2(CF3) → SiMe(CF3) + CH3⁻", "ωB97M-V": 2.54, "PBE0-D3(BJ)": 2.94, "r²SCAN-D4": 2.97, "B2GP-PLYP-D3(BJ)": 2.76, "CCSD(T)": 2.61}, {"member": "e⁻ + GeMe2(CF3) → GeMe(CF3) + CH3⁻", "ωB97M-V": 1.95, "PBE0-D3(BJ)": 2.19, "r²SCAN-D4": 2.19, "B2GP-PLYP-D3(BJ)": 2.09, "CCSD(T)": 2.0}, {"member": "e⁻ + SnMe2(CF3) → SnMe(CF3) + CH3⁻", "ωB97M-V": 1.56, "PBE0-D3(BJ)": 1.71, "r²SCAN-D4": 1.69, "B2GP-PLYP-D3(BJ)": 1.56, "CCSD(T)": 1.52}], "agreement": {"margin": 0.05, "all methods": {"on_each_member's_sign": {"agree": 6, "disagree": 0}, "on_each_pair's_order": {"agree": 14, "disagree": 1}}, "PBE0-D3(BJ) against ωB97M-V": {"on_each_member's_sign": {"agree": 6, "disagree": 0}, "on_each_pair's_order": {"agree": 14, "disagree": 1}, "mean_difference": 0.112, "mean_absolute_difference_as_percent_of_the_mean_size": 6.1, "mean_absolute_difference_in_changes_between_members_as_percent_of_their_mean_size": 24.7}, "r²SCAN-D4 against ωB97M-V": {"on_each_member's_sign": {"agree": 6, "disagree": 0}, "on_each_pair's_order": {"agree": 14, "disagree": 1}, "mean_difference": 0.065, "mean_absolute_difference_as_percent_of_the_mean_size": 7.8, "mean_absolute_difference_in_changes_between_members_as_percent_of_their_mean_size": 31.4}, "B2GP-PLYP-D3(BJ) against ωB97M-V": {"on_each_member's_sign": {"agree": 6, "disagree": 0}, "on_each_pair's_order": {"agree": 14, "disagree": 1}, "mean_difference": 0.0567, "mean_absolute_difference_as_percent_of_the_mean_size": 3.2, "mean_absolute_difference_in_changes_between_members_as_percent_of_their_mean_size": 13.8}, "CCSD(T) against ωB97M-V": {"on_each_member's_sign": {"agree": 6, "disagree": 0}, "on_each_pair's_order": {"agree": 15, "disagree": 0}, "mean_difference": 0.00333, "mean_absolute_difference_as_percent_of_the_mean_size": 1.9, "mean_absolute_difference_in_changes_between_members_as_percent_of_their_mean_size": 7.6}}}, {"quantity": "the threshold at 0 K of dissociative ionisation, in eV", "methods_and_checks": ["A threshold is the least energy that an electron has to bring for the parts at rest, with no barrier or resonance calculated, and a negative one means that the step gives out energy. Single points in PySCF, in a triple-zeta basis with diffuse functions (quadruple zeta for CCSD(T)), on ωB97X-D3(BJ) structures, with a shared spin–orbit shift and, unless the value is vertical, zero-point energy. A member may never have been made. Each ion has the lowest form that any start reached. Other isomers weren't searched for, and may lie lower. The check that follows covers only the members that are marked as within it. On 16 measured thresholds of dissociative ionisation (of halomethanes, three hydrides and three carbonyls), ωB97M-V is off by a mean of 0.25 eV (2.1%), which passes the limit of 3% that was set beforehand, as do its trends."], "members": [{"member": "e⁻ + AlMe2(CF3) → AlMe(CF3)⁺ (rearranged) + CH3 + 2 e⁻", "note": "AlMe(CF3)⁺ has 1 stretched or broken F–C bond (2.84 Å) and 1 new Al–F contact at a bonding distance (1.63 Å). So this value isn't comparable with an intact ion's.", "ωB97M-V": 9.38, "PBE0-D3(BJ)": 9.46, "r²SCAN-D4": 9.26, "B2GP-PLYP-D3(BJ)": 9.26, "CCSD(T)": 9.33}, {"member": "e⁻ + GaMe2(CF3) → GaMe(CF3)⁺ + CH3 + 2 e⁻", "ωB97M-V": 10.27, "PBE0-D3(BJ)": 10.13, "r²SCAN-D4": 10.06, "B2GP-PLYP-D3(BJ)": 10.21, "CCSD(T)": 10.37}, {"member": "e⁻ + InMe2(CF3) → InMe(CF3)⁺ + CH3 + 2 e⁻", "ωB97M-V": 9.54, "PBE0-D3(BJ)": 9.33, "r²SCAN-D4": 9.21, "B2GP-PLYP-D3(BJ)": 9.41, "CCSD(T)": 9.53}, {"member": "e⁻ + SiMe2(CF3) → SiMe(CF3)⁺ + CH3 + 2 e⁻", "ωB97M-V": 11.48, "PBE0-D3(BJ)": 11.52, "r²SCAN-D4": 11.41, "B2GP-PLYP-D3(BJ)": 11.51, "CCSD(T)": 11.67}, {"member": "e⁻ + GeMe2(CF3) → GeMe(CF3)⁺ + CH3 + 2 e⁻", "ωB97M-V": 10.87, "PBE0-D3(BJ)": 10.81, "r²SCAN-D4": 10.72, "B2GP-PLYP-D3(BJ)": 10.9, "CCSD(T)": 11.05}, {"member": "e⁻ + SnMe2(CF3) → SnMe(CF3)⁺ + CH3 + 2 e⁻", "ωB97M-V": 10.17, "PBE0-D3(BJ)": 10.02, "r²SCAN-D4": 9.91, "B2GP-PLYP-D3(BJ)": 10.09, "CCSD(T)": 10.24}], "agreement": {"margin": 0.05, "all methods": {"on_each_member's_sign": {"agree": 6, "disagree": 0}, "on_each_pair's_order": {"agree": 14, "disagree": 1}}, "PBE0-D3(BJ) against ωB97M-V": {"on_each_member's_sign": {"agree": 6, "disagree": 0}, "on_each_pair's_order": {"agree": 14, "disagree": 1}, "mean_difference": -0.0733, "mean_absolute_difference_as_percent_of_the_mean_size": 1.1, "mean_absolute_difference_in_changes_between_members_as_percent_of_their_mean_size": 14.4}, "r²SCAN-D4 against ωB97M-V": {"on_each_member's_sign": {"agree": 6, "disagree": 0}, "on_each_pair's_order": {"agree": 14, "disagree": 0, "too_close_to_tell": 1}, "mean_difference": -0.19, "mean_absolute_difference_as_percent_of_the_mean_size": 1.8, "mean_absolute_difference_in_changes_between_members_as_percent_of_their_mean_size": 12.2}, "B2GP-PLYP-D3(BJ) against ωB97M-V": {"on_each_member's_sign": {"agree": 6, "disagree": 0}, "on_each_pair's_order": {"agree": 15, "disagree": 0}, "mean_difference": -0.055, "mean_absolute_difference_as_percent_of_the_mean_size": 0.7, "mean_absolute_difference_in_changes_between_members_as_percent_of_their_mean_size": 8.7}, "CCSD(T) against ωB97M-V": {"on_each_member's_sign": {"agree": 6, "disagree": 0}, "on_each_pair's_order": {"agree": 15, "disagree": 0}, "mean_difference": 0.08, "mean_absolute_difference_as_percent_of_the_mean_size": 1.0, "mean_absolute_difference_in_changes_between_members_as_percent_of_their_mean_size": 12.3}}}, {"quantity": "the threshold at 0 K of dissociative attachment, with the electron on what remains, in eV", "methods_and_checks": ["A threshold is the least energy that an electron has to bring for the parts at rest, with no barrier or resonance calculated, and a negative one means that the step gives out energy. Single points in PySCF, in a triple-zeta basis with diffuse functions (quadruple zeta for CCSD(T)), on ωB97X-D3(BJ) structures, with a shared spin–orbit shift and, unless the value is vertical, zero-point energy. A member may never have been made. Each ion has the lowest form that any start reached. Other isomers weren't searched for, and may lie lower. Thresholds of attachment aren't checked against measurements."], "members": [{"member": "e⁻ + AlMe2(CF3) → AlMe(CF3)⁻ + CH3", "ωB97M-V": 1.88, "PBE0-D3(BJ)": 1.85, "r²SCAN-D4": 1.76, "B2GP-PLYP-D3(BJ)": 1.85, "CCSD(T)": 1.76}, {"member": "e⁻ + GaMe2(CF3) → GaMe(CF3)⁻ + CH3", "ωB97M-V": 1.37, "PBE0-D3(BJ)": 1.42, "r²SCAN-D4": 1.26, "B2GP-PLYP-D3(BJ)": 1.39, "CCSD(T)": 1.36}, {"member": "e⁻ + InMe2(CF3) → InMe(CF3)⁻ + CH3", "ωB97M-V": 0.67, "PBE0-D3(BJ)": 0.66, "r²SCAN-D4": 0.46, "B2GP-PLYP-D3(BJ)": 0.56, "CCSD(T)": 0.57}, {"member": "e⁻ + SiMe2(CF3) → SiMe(CF3)⁻ + CH3", "ωB97M-V": 1.34, "PBE0-D3(BJ)": 1.4, "r²SCAN-D4": 1.25, "B2GP-PLYP-D3(BJ)": 1.36, "CCSD(T)": 1.29}, {"member": "e⁻ + GeMe2(CF3) → GeMe(CF3)⁻ + CH3", "ωB97M-V": 0.66, "PBE0-D3(BJ)": 0.7, "r²SCAN-D4": 0.52, "B2GP-PLYP-D3(BJ)": 0.67, "CCSD(T)": 0.64}, {"member": "e⁻ + SnMe2(CF3) → SnMe(CF3)⁻ + CH3", "ωB97M-V": 0.15, "PBE0-D3(BJ)": 0.15, "r²SCAN-D4": -0.03, "B2GP-PLYP-D3(BJ)": 0.06, "CCSD(T)": 0.07}], "agreement": {"margin": 0.05, "all methods": {"on_each_member's_sign": {"agree": 5, "disagree": 0, "too_close_to_tell": 1}, "on_each_pair's_order": {"agree": 13, "disagree": 0, "too_close_to_tell": 2}}, "PBE0-D3(BJ) against ωB97M-V": {"on_each_member's_sign": {"agree": 6, "disagree": 0}, "on_each_pair's_order": {"agree": 13, "disagree": 0, "too_close_to_tell": 2}, "mean_difference": 0.0183, "mean_absolute_difference_as_percent_of_the_mean_size": 3.1, "mean_absolute_difference_in_changes_between_members_as_percent_of_their_mean_size": 5.9}, "r²SCAN-D4 against ωB97M-V": {"on_each_member's_sign": {"agree": 5, "disagree": 0, "too_close_to_tell": 1}, "on_each_pair's_order": {"agree": 13, "disagree": 0, "too_close_to_tell": 2}, "mean_difference": -0.142, "mean_absolute_difference_as_percent_of_the_mean_size": 14.0, "mean_absolute_difference_in_changes_between_members_as_percent_of_their_mean_size": 7.2}, "B2GP-PLYP-D3(BJ) against ωB97M-V": {"on_each_member's_sign": {"agree": 6, "disagree": 0}, "on_each_pair's_order": {"agree": 13, "disagree": 0, "too_close_to_tell": 2}, "mean_difference": -0.03, "mean_absolute_difference_as_percent_of_the_mean_size": 4.6, "mean_absolute_difference_in_changes_between_members_as_percent_of_their_mean_size": 8.9}, "CCSD(T) against ωB97M-V": {"on_each_member's_sign": {"agree": 6, "disagree": 0}, "on_each_pair's_order": {"agree": 13, "disagree": 0, "too_close_to_tell": 2}, "mean_difference": -0.0633, "mean_absolute_difference_as_percent_of_the_mean_size": 6.3, "mean_absolute_difference_in_changes_between_members_as_percent_of_their_mean_size": 7.2}}}]}